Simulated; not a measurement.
{"formula": "Tc2O2F3", "space_group": "C2/c", "property": "relaxed structure and formation energy", "method": {"name": "r²SCAN", "program": "dft", "known_error": "On oxides and halides in our tests, it missed measured formation enthalpies by 0.07 eV per atom and volumes by 1% on average. Its competing phases and elements may have used any of our builds. Put on one zero, their energies agreed within 0.13 meV per atom in nine of ten, but about one magnetic run in fifty ended in another state."}, "notes": ["A learned potential took the relaxation's first steps, and DFT finished it. No distortion of lower symmetry was looked for, except any that an order of spins or orbitals brings, so the crystal may be unstable against one.", "The hull is built from a list of measured and predicted phases of these elements, in the same method. Most of those were relaxed by a learned potential and then loosely by DFT, which in a few left the potential's cell as it was.", "In our tests the cohesive energies of 22 transition metals missed by 0.4 eV per atom on average, and a compound carries its elements' errors in proportion.", "The density takes Tc's mass number as 98.", "A label such as F1 counts that element's sites, in the structure's order.", "The formation energy is relative to hcp Tc, O₂ molecules and F₂ molecules.", "Our list of phases has no other structure of this formula, so none was compared.", "Technetium has no stable isotope, so this crystal is radioactive.", "Its gap is called direct or indirect in the zone of the magnetic cell, which is twice as large as the crystal's primitive cell and folds its bands.", "r²SCAN can choose the wrong magnetic order, or give one to a crystal that really has none."], "caution": "Some of these results are doubtful; see the notes after them.", "values": {"formation_energy_eV_per_atom": -2.039, "energy_above_hull_meV_per_atom": 0, "cohesive_energy_eV_per_atom": 5.02, "band_gap_eV": 0.47, "gap_is_direct": false, "least_direct_gap_eV": 0.58, "density_g_per_cm3": 5.84, "volume_Å3_per_atom": 11.57, "magnetic_order": "antiferromagnetic", "kind_of_order_is_decided_in_this_method": true, "net_moment_μB_per_formula_unit": 0.0, "dimensions_of_bonding": 3, "is_polar": false, "nearest_neighbours_Å": {"Tc–O": 1.94, "Tc–F": 2.03}, "neighbours": {"Tc": "3 O (1 at 1.94, 1 at 1.96 and 1 at 1.97 Å), 3 F (1 at 2.03, 1 at 2.04 and 1 at 2.05 Å) and 1 Tc at 2.44 Å [TcO₃F₃ octahedron, angles 82 to 103°]", "O": "3 Tc (1 at 1.94, 1 at 1.96 and 1 at 1.97 Å)", "F1": "2 Tc at 2.04 Å (138° apart)", "F2": "2 Tc at 2.03 and 2.05 Å (133° apart)"}, "lowest_mixture_of_other_formulas": [{"formula": "TcOF2", "space_group": "Cc", "share_of_atoms": 0.857, "formation_energy_eV_per_atom": -2.132, "structure_is_from": "our own calculations"}, {"formula": "TcO2", "space_group": "P2_1/c", "share_of_atoms": 0.107, "formation_energy_eV_per_atom": -1.667, "structure_is_from": "the Materials Project"}, {"formula": "Tc", "share_of_atoms": 0.036}], "energy_above_that_mixture_meV_per_atom": -32}, "structure": {"cell": {"a": 12.449, "b": 5.001, "c": 5.491, "beta": 108.63}, "sites": [["Tc", "8f", 0.1604, 0.2461, 0.3237], ["O", "8f", 0.1984, 0.069, 0.661], ["F", "4e", 0, 0.0983, 0.25], ["F", "8f", 0.104, 0.4287, 0.9763]], "relaxed_in": "r²SCAN", "before_relaxation": {"source": "a guess, made by putting other elements into another crystal's structure, and relaxing or resizing it with learned potentials", "space_group": "C2/c", "cell": {"a": 12.465, "b": 4.988, "c": 5.481, "beta": 107.55}, "sites": [["Tc", "8f", 0.1612, 0.2426, 0.3218], ["O", "8f", 0.2006, 0.0616, 0.6554], ["F", "4e", 0, 0.1023, 0.25], ["F", "8f", 0.1044, 0.4257, 0.9727]]}}, "notes_on_the_results": {"notes": ["Through its 3 O and 3 F, Tc shares an edge with 1 Tc, and corners with 7 Tc (Tc–O/F–Tc 133 to 141°).", "The relaxed crystal is itself among the listed phases, one built by analogy with a form of Nb₂O₂F₃.", "Without a U, the gap in r²SCAN of a compound with moments on an open d shell can be several times too narrow."]}, "run_times": {"relaxation_and_ground_state": ["The learned potential PET-MAD, first guess at the structure, which DFT may not use (14 atoms): 11 s on 4 vCPUs (AMD EPYC).", "r²SCAN single point, 3 runs (14 atoms): from 8 s (200 k-points, light settings) to 11 s (60 k-points, spin-polarised) on 4 vCPUs, summing to 29 s.", "r²SCAN single point, 15 runs (spin-polarised): from 6 s (14 atoms, 200 k-points, light settings) to 40 s (14 atoms, 540 k-points) on 16 vCPUs, summing to 3.6 min.", "r²SCAN relaxation, 7 runs (spin-polarised): from 18 s (14 atoms, 243 k-points, 7 steps) to 48 s (14 atoms, 120 k-points, 7 steps) on 16 vCPUs, summing to 3.9 min.", "r²SCAN single point with band energies, 2 runs (28 atoms, 120 k-points, spin-polarised): 35 s (bands at 142 k-points) and 43 s (bands at 45 k-points) on 16 vCPUs.", "Together these used 2.4 vCPU-hours."]}}